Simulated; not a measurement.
{"fragment": "SiCl3OC(CH3)(CHC(CH3)(O))", "formula": "SiC5H7O2Cl3", "face": "CoSi₂(110)", "about": "Part of a network of reactions for the thermal atomic layer deposition of CoSi2 on itself. The slab was cut from the crystal at rev-vdW-DF2's lattice (a = 5.349 Å), and is 7.6 Å thick, with its lowest 60% of atoms held and Co and Si outermost. In rev-vdW-DF2 its surface energy is 16% above that of the lowest face that was tried, (111), at chemical potentials midway between those of the film's equilibria with its two neighbouring solids. In rev-vdW-DF2's tests of this slab with Cl, CO and an adatom, a finer k-mesh than the energies' moved an energy of adsorption by up to 0.03 eV (1.8%), a wider cell (where the site was the same) by 0.02 eV (1.3%), and more held layers by 0.03 eV (1.8%), where the percentages are of those energies' mean size.", "method": "Plane-wave PAW DFT. rev-vdW-DF2 made the structures and vibrations, from starts that learned potentials proposed, and r²SCAN+rVV10, optB88-vdW and RPBE are single points on those structures. optB88-vdW is close kin to rev-vdW-DF2, so their agreement shows little, and RPBE has no dispersion, so it binds large fragments too weakly. A star marks what is adsorbed. Each fragment is alone in its cell on a clean face, where a film that grows is crowded and rough. Energies are electronic, with no zero-point energy unless they say so. The slab is Co40Si80, with its lowest 72 atoms held, in a cell of 1.62 nm² by 27.5 Å, with a dipole correction. Its k-mesh is 2×2 shifted for structures and 2×2 shifted for energies, which are extrapolated from a Gaussian smearing of 0.2 eV. Each energy had a search for lower electronic states. rev-vdW-DF2's also tested for a magnet, and the other methods have spin only where it found one. Free molecules and solids were relaxed in rev-vdW-DF2 too, in cells and meshes of their own, and each method has one cutoff for them and the slab. Atoms count as bonded within 1.22 times the sum of their covalent radii plus 0.1 Å, and hollows of different stacking aren't told apart. Wavenumbers are with the slab held still, so by the reduced mass the stretch of a bond to one of its atoms is too low, by up to about half where that atom is much the lighter.", "search": "The learned potential PET-MAD relaxed 112 starts, which were made by bringing the free molecule down onto the face, so a form that lies behind a barrier isn't among them. It then tried 96 changes to the lowest. Another learned potential relaxed 144 more starts. DFT relaxed 4 of the proposed structures.", "known_errors": ["Against 9 binding energies of H, O and small molecules on Ru, Rh and Ir, derived from measurements, the mean absolute error was 0.33 eV (29% of the mean size) in rev-vdW-DF2, 0.49 (43%) in r²SCAN+rVV10, 0.33 (29%) in optB88-vdW and 0.29 (25%) in RPBE. In rev-vdW-DF2, all of them were too strong. RPBE's error is mostly that of NH₃ and two alkanes, which it binds too weakly or not at all. In rev-vdW-DF2, 7 differences between them of over 0.2 eV (0.61 on average) were 25% off, and 100% had the right sign. So rev-vdW-DF2 missed our pass mark (0.2 eV and 25%, with differences under 50% off and 85% right in sign). Trends between faces are barely tested. No measured case had a halogen, a precursor or a large ligand, or was on Mo or a compound.", "A random 75 early fragments were searched again, about three times as hard and from another seed. In rev-vdW-DF2 that found a state over 0.1 eV lower (3% of a mean formation energy) in 6 of them, by at most 0.8 eV. The larger ones among them had had about 50 to 65 starts on PET-MAD, where later ones have 112."], "adsorption_energy_eV": {"reaction": "SiCl3OC(CH3)(CHC(CH3)(O))(g) → SiCl3OC(CH3)(CHC(CH3)(O))*", "rev-vdW-DF2": -1.83, "r²SCAN+rVV10": -2.21, "optB88-vdW": -1.92, "RPBE": 0.14, "range": "2.35 eV, 154% of their mean size (0.38 eV without RPBE)", "signs": "differ, but only by RPBE's"}, "formation_energy_eV": {"reaction": "5 CH4(g) + 2 H2O(g) + SiH4(g) + 3 HCl(g) → SiCl3OC(CH3)(CHC(CH3)(O))* + 12 H2(g)", "rev-vdW-DF2": 0.68, "r²SCAN+rVV10": 0.82, "optB88-vdW": 0.36, "RPBE": 4.19, "range": "3.83 eV, 253% of their mean size (0.46 eV without RPBE)", "signs": "agree"}, "desorption": {"about": "Whole, by detailed balance with an ideal gas, assuming that every collision sticks with no barrier, on 15 sites a nm². It may react sooner. The adsorbate's atoms vibrate harmonically on a rigid slab, with imaginary modes and those under 50 cm⁻¹ raised to that, which understates the entropy of what is loosely bound.", "°C": [200, 300, 400], "rev-vdW-DF2_zero_point_change_on_adsorbing_eV": -0.01, "free_energy_of_adsorption_at_10_Pa_eV": {"rev-vdW-DF2": [-0.28, 0.05, 0.37], "r²SCAN+rVV10": [-0.65, -0.33, -0.01], "optB88-vdW": [-0.37, -0.04, 0.28]}, "log10_rate_constant_per_s": {"rev-vdW-DF2": [0.8, 4.1, 6.4], "r²SCAN+rVV10": [-3.2, 0.8, 3.6], "optB88-vdW": [-0.2, 3.3, 5.7], "range": [4.0, 3.3, 2.8]}, "unbound_at_this_structure_or_too_weakly_bound_for_a_rate_in": ["RPBE"]}, "in_rev-vdW-DF2": {"bonded": "C to 1 Co (×2); O to 1 Si; C to 1 Si; Cl to 1 Co", "bonds_to_the_slab_Å": {"C5–Co(s)": [2.17], "O6–Si(s)": [1.72], "C7–Co(s)": [2.1], "C9–Si(s)": [1.97], "Cl17–Co(s)": [2.63]}, "own_bonds_Å": {"C1–C5": 1.5, "C5–O6": 1.41, "C5–C7": 1.42, "C7–C9": 1.52, "C9–C10": 1.52, "C9–O14": 1.46, "O14–Si15": 1.62, "Si15–Cl16": 2.04, "Si15–Cl17": 2.07, "Si15–Cl18": 2.04}, "bader_charge_e": -1.5, "bader_charges_e": {"C1": 0.04, "C5": 0.4, "O6": -1.3, "C7": -0.13, "C9": -0.09, "C10": 0.01, "O14": -1.37, "Si15": 2.96, "Cl16": -0.73, "Cl17": -0.72, "Cl18": -0.73}, "work_function_eV": {"clean": 5.1, "with_it": 4.58}, "d_band_centre_of_the_bonded_atoms_when_clean_eV": -1.15, "largest_move_of_a_slab_atom_Å": 0.32, "wavenumbers_cm-1": "18 44 50 73 85 104 122 144 157 174 183 200 230 243 255 261 284 296 319 359 418 441 471 522 560 583 588 627 733 792 833 881 984 992 1008 1031 1065 1120 1144 1239 1351 1353 1401 1415 1421 1433 1444 2912 2920 2990 2993 3017 3032 3043", "poses_and_their_eV_above_it_on_the_structures_mesh": [["C to 1 Co (×2); O to 1 Si; C to 1 Si; Cl to 1 Co", 0.0], ["C to 1 Si; O to 1 Si; C to 1 Co (×2)", 0.07], ["C to 1 Co (×2); O to 1 Si; C to 1 Si", 0.12]], "structure_Å": "C1 0.00 0.00 2.91; H2 -0.96 -0.50 3.12; H3 0.70 -0.73 2.48; H4 0.43 0.37 3.86; C5 -0.18 1.19 2.00; O6 1.05 1.74 1.63; C7 -1.36 1.96 2.06; H8 -2.18 1.53 2.64; C9 -1.45 3.47 1.90; C10 -0.53 4.26 2.81; H11 -0.61 5.34 2.62; H12 -0.76 4.05 3.88; H13 0.52 3.96 2.64; O14 -2.84 3.85 2.10; Si15 -3.69 4.41 3.36; Cl16 -3.22 6.33 3.87; Cl17 -5.65 4.40 2.70; Cl18 -3.55 3.21 5.01; Co(s) -1.29 1.14 0.14; Si(s) 0.93 2.18 -0.03; Si(s) -1.06 3.63 -0.03; Co(s) -5.57 4.51 0.07"}, "run_times": ["a search for a fragment's poses with the learned potential PET-MAD (138 atoms): 2,758 s on 16 vCPUs (Intel Xeon).", "relaxations with a learned potential, and not DFT (138 atoms): 39 s on one shared H100.", "rev-vdW-DF2 relaxation of a slab, 5 runs (120 to 138 atoms): 55 to 676 s each on 16 vCPUs (AMD EPYC, Intel Xeon).", "rev-vdW-DF2 single point on a slab, with a search for lower electronic states, 4 runs (120 to 138 atoms): 70 to 963 s each on 16 vCPUs (AMD EPYC, Intel Xeon).", "r²SCAN+rVV10 single point on a slab, with a search for lower electronic states, 2 runs (120 to 138 atoms): 239 to 330 s each on 16 vCPUs (AMD EPYC).", "optB88-vdW single point on a slab, with a search for lower electronic states, 2 runs (120 to 138 atoms): 33 to 68 s each on 16 vCPUs (AMD EPYC).", "RPBE single point on a slab, with a search for lower electronic states, 2 runs (120 to 138 atoms): 49 to 154 s each on 16 vCPUs (AMD EPYC, Intel Xeon).", "rev-vdW-DF2 force constants of an adsorbate by finite differences in the DFT code, 3 runs (138 atoms): 820 to 2,383 s each on 16 vCPUs (AMD EPYC, Intel Xeon)."]}